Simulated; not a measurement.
{"kind": "a ferroelectric domain wall in a random alloy", "material": "Hf₀.₈₇₅Zr₀.₁₂₅O₂", "phase": "the polar orthorhombic phase (Pca2₁), with its long axis a, its polar and spacer layers of oxygen stacked along b, and its polar axis c. Its non-polar parent is taken as the cubic fluorite", "condition": "on its own relaxed lattice", "wall": "180° wall on (010), with the tetragonal pattern reversed and the polar layers in register, which is locally Pbca", "domains": "B is A under the operation (a,b,−c) about a cation's site of the cubic fluorite. The tetragonal pattern is the oxygen columns' alternating shift along a.", "route": "As the wall moves, the threefold oxygens pass through the cations' plane, into the next tetrahedron along c. A layer that is half switched shears towards the monoclinic phase, and isn't counted as a form of this wall.", "method": "Plane-wave PAW DFT at 0 K, with no applied field and no zero-point energy, in the DFT code, whose builds are named with the runs below. The main method is r²SCAN+rVV10, on whose forces the structures were relaxed. The periodic cell has 168 sites and two walls, and is 35 Å long. It holds one random arrangement (number 2), with the guests spread evenly over the planes, and its lattice is the single domain's, relaxed in the host's shape. The wall's energy is the mean of four walls, from two cells in which the domains have changed places, so that the alloy's local preference for either domain cancels. One wall was then put at four places, 5.0 Å apart, which climbing elastic bands join. The learned potential PET-MAD proposed starts and steps. It relaxed 6 shaken copies of each single domain, 11 of each place of the wall and several starting paths for each band, and DFT tried the lowest. A copy of a single domain in which a row had reversed wasn't counted, though in a rich alloy one can be lower. The values in r²SCAN, PBEsol, LDA and HSE06 are single points on the main method's structures, stretched as each one's lattice of the pure host is, which tend to agree better than separate relaxations would. In a rich alloy the pure host's stretch leaves the other methods under stress. The DFT code's energies are on a shifted 2×2×1 k-mesh, at a cutoff of 540 eV (510 in HSE06). Its search for lower electronic states was on for each of those points, which were closed shells, without spin.", "numerical_checks": "One arrangement in a small cell is only a sample. Along one series of AlScN the wall's energy strayed from a smooth trend by up to about 20%. Barriers hold only for the cell that is named, since in AlN eight lone defects' effects on one changed by 100% of their mean size, on average, in a cell of twice the area.", "series": ["The 180° wall on (010), with the tetragonal pattern reversed and the polar layers in register, which is locally Pbca, moving so that the threefold oxygens pass through the cations' plane, into the next tetrahedron along c, in HfO₂ alloyed with Zr, in arrangement 2, changing the share of its Hf that is replaced", "The 180° wall on (010), with the tetragonal pattern reversed and the polar layers in register, which is locally Pbca, moving so that the threefold oxygens pass through the cations' plane, into the next tetrahedron along c, in HfO₂ with about 12% of its Hf replaced, in arrangement 2, changing the guests"], "lab_check": "No measured wall energy, barrier or binding energy was found for HfO₂ or ZrO₂, so these values are unchecked. Of the first twelve 180° walls calculated in Hf₀.₅Zr₀.₅O₂, the main method's lowest is the one that is locally Pbca, which is the one that has been imaged (PMC8814215). That is a weak test, since earlier calculations agree. A preprint's line scans find more La at two of HfO₂'s walls than in the domains (arXiv:2603.15041), and our mark, set beforehand, was that La paired with a vacancy binds by over 0.05 eV at more than half of the walls. It does so at four of the six that were calculated, one of them by only 0.07 eV, and the other two give no binding, since the vacancy hops. That too is weak, as it tests only a sign, and our rule for telling a hop was settled after those runs.", "wall_energy_mJ_per_m2": {"r²SCAN+rVV10": -36, "r²SCAN": -25, "PBEsol": -29, "LDA": -37, "HSE06": -18}, "mean_barrier_of_the_three_steps_in_both_directions_mJ_per_m2": {"r²SCAN+rVV10": 252, "r²SCAN": 260, "PBEsol": 247, "LDA": 262, "HSE06": 282}, "agreement": "The methods agree on the sign of the wall's energy, and span 51% of the largest value. The methods agree on the sign of the mean barrier to one step of the wall, and span 12% of the largest value.", "frame": "The wall lies in the xy plane, with the domain A above it and B below, and a step moves it upwards, so that B grows. From the non-polar parent, A's cations are shifted against its anions towards +x, and B's towards −x, and at a 90° wall both towards +z as well. A row is a line of atoms along x.", "steps": [{"band": 1, "cations_beside_the_oxygens_that_move": {"Zr": 1, "Hf": 7}, "barrier_upwards_and_downwards_eV": {"r²SCAN+rVV10": [0.838, 0.843], "r²SCAN": [0.869, 0.872], "PBEsol": [0.818, 0.821], "LDA": [0.853, 0.858], "HSE06": [0.941, 0.941]}}, {"band": 2, "cations_beside_the_oxygens_that_move": {"Hf": 7, "Zr": 1}, "barrier_upwards_and_downwards_eV": {"r²SCAN+rVV10": [0.823, 0.83], "r²SCAN": [0.854, 0.86], "PBEsol": [0.805, 0.81], "LDA": [0.838, 0.844], "HSE06": [0.93, 0.934]}}, {"band": 3, "cations_beside_the_oxygens_that_move": {"Hf": 7, "Zr": 1}, "barrier_upwards_and_downwards_eV": {"r²SCAN+rVV10": [0.837, 0.827], "r²SCAN": [0.866, 0.859], "PBEsol": [0.816, 0.809], "LDA": [0.852, 0.842], "HSE06": [0.937, 0.934]}}], "in_r²SCAN+rVV10": {"lattice_Å": {"a": 5.236, "b": 5.023, "c": 5.048}, "shift_between_the_domains_as_a_share_of_the_pure_host's": 1.002, "wall's_area_in_the_cell_Å2": 52.9, "pure_host's_wall_energy_mJ_per_m2": -39, "bonds_and_charges": {"about": "An ion's neighbours are the counter-ions within 1.27 times the mean of its three shortest bonds.", "in_a_single_domain": {"O": {"least_and_most_Bader_charge": [-1.37, -1.35]}, "Hf": {"ions_by_number_of_neighbours": {"7": 49}, "shortest_mean_longest_bond_Å": [2.023, 2.144, 2.232], "least_and_most_Bader_charge": [2.73, 2.73]}, "Zr": {"ions_by_number_of_neighbours": {"7": 7}, "shortest_mean_longest_bond_Å": [2.033, 2.157, 2.248], "least_and_most_Bader_charge": [2.69, 2.69]}}, "within_2.9_Å_of_the_walls": {"O": {"least_and_most_Bader_charge": [-1.37, -1.35]}, "Hf": {"ions_by_number_of_neighbours": {"7": 13}, "shortest_mean_longest_bond_Å": [2.027, 2.142, 2.214], "least_and_most_Bader_charge": [2.73, 2.73]}, "Zr": {"ions_by_number_of_neighbours": {"7": 3}, "shortest_mean_longest_bond_Å": [2.034, 2.155, 2.231], "least_and_most_Bader_charge": [2.69, 2.69]}}}, "about_the_shift_between_the_domains": "It's the oxygens' travel on this route, which grows as the polar distortion weakens."}, "gap_on_the_k-mesh,_which_misses_Γ,_in_a_single_domain_and_with_the_walls_eV": {"r²SCAN+rVV10": [4.99, 4.91], "HSE06": [6.12, 6.04]}, "structure_in_r²SCAN+rVV10": {"about": "The atoms within 2.9 Å of the plane where the domains were joined, in Å.", "cell": [[5.048, 5.236, 0.0], [-5.048, 5.236, 0.0], [-0.004, -0.001, 35.1]], "atoms": ["O -0.631 1.949 -2.106", "O -3.152 5.909 -2.121", "O -0.615 4.575 -2.884", "O 1.923 3.296 -2.883", "O -0.621 7.188 -2.116", "O -3.149 0.669 -2.118", "O -5.655 4.570 -2.888", "O -3.130 3.288 -2.883", "Hf 0.027 0.178 -1.154", "Hf 2.554 2.440 -1.157", "Hf 0.030 5.417 -1.156", "Hf -2.501 2.436 -1.152", "O 1.275 1.375 0.212", "O -1.240 6.492 0.218", "O 1.253 3.870 -0.227", "O 3.775 3.987 -0.226", "O 1.281 6.601 0.228", "O -1.245 1.246 0.230", "O -3.803 3.861 -0.232", "O -1.269 3.981 -0.233", "Hf -0.017 2.796 1.151", "Zr -2.538 5.059 1.159", "Hf -0.020 8.033 1.154", "Hf 2.505 5.055 1.154", "O 0.630 1.939 2.877", "O -1.894 5.904 2.894", "O 0.629 4.565 2.114", "O 3.152 3.279 2.112", "O 0.623 7.181 2.884", "O -1.905 0.664 2.888", "O -4.430 4.560 2.116", "O -1.888 3.273 2.116"]}, "run_times": ["r²SCAN+rVV10 relaxation of the unit cell, with starts or steps proposed by the learned potential PET-MAD, and its Berry phases (12 atoms): 73 s on 8 vCPUs (AMD EPYC).", "r²SCAN+rVV10 relaxations and elastic bands of a clean wall in the DFT code, with starts or steps proposed by the learned potential PET-MAD (84 atoms): 2,595 s on 8 vCPUs (AMD EPYC).", "r²SCAN+rVV10 single points, with a search for lower electronic states (84 atoms): 558 s on 8 vCPUs (AMD EPYC).", "r²SCAN+rVV10 relaxations of the alloy's two single domains, in the DFT code, with starts or steps proposed by the learned potential PET-MAD (168 atoms): 290 s on 16 vCPUs (AMD EPYC).", "r²SCAN+rVV10 relaxations of the alloy with the wall at one place, in the DFT code, with starts or steps proposed by the learned potential PET-MAD, 5 runs (168 atoms): 154 to 263 s each on 16 vCPUs (AMD EPYC).", "r²SCAN+rVV10 elastic bands of one step of the wall, in the DFT code, with starts or steps proposed by the learned potential PET-MAD, 3 runs (168 atoms): 821 to 1,009 s each on 16 vCPUs (AMD EPYC).", "r²SCAN+rVV10 single points, with a search for lower electronic states (168 atoms): 1,522 s on 16 vCPUs (AMD EPYC).", "r²SCAN relaxation of the unit cell, with starts or steps proposed by the learned potential PET-MAD, and its Berry phases (12 atoms): 61 s on 8 vCPUs (AMD EPYC).", "r²SCAN single points, with a search for lower electronic states (168 atoms): 1,317 s on 16 vCPUs (AMD EPYC).", "PBEsol relaxation of the unit cell, with starts or steps proposed by the learned potential PET-MAD, and its Berry phases (12 atoms): 63 s on 8 vCPUs (AMD EPYC).", "PBEsol single points, with a search for lower electronic states (168 atoms): 456 s on 16 vCPUs (AMD EPYC).", "LDA relaxation of the unit cell, with starts or steps proposed by the learned potential PET-MAD, and its Berry phases (12 atoms): 55 s on 8 vCPUs (AMD EPYC).", "LDA single points, with a search for lower electronic states (168 atoms): 271 s on 16 vCPUs (AMD EPYC).", "HSE06 relaxation of the unit cell, with starts or steps proposed by the learned potential PET-MAD (12 atoms): 63 s on 8 vCPUs (AMD EPYC).", "HSE06 single points, with a search for lower electronic states (168 atoms): 25,224 s on 16 vCPUs (AMD EPYC 9755)."]}